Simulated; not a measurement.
{"formula": "MgHfO3", "space_group": "R3c", "property": "electronic permittivity and Born charges", "method": {"name": "HSE06 perturbation theory, with the ions held, on the structure from r²SCAN", "program": "dft", "known_error": "In our tests of HSE06 on 19 crystals without moments, the electronic permittivity was typically 2% from the measured one, and at worst 35% too low."}, "notes": ["The indices and the reflectance, at normal incidence, hold well below the gap and above the vibrations, and the polarisability is by Clausius and Mossotti's relation. A single permittivity is a mean over directions, and the single index and the reflectance follow from the mean electronic permittivity. The principal indices are listed lowest first, and the birefringence is their spread.", "Tensors have x along a and y in the plane of a and b, and a Born tensor is that of the atom at its site's listed position, with a row for each direction of the field.", "The structure's stability wasn't tested in HSE06.", "The values leave out spin–orbit coupling.", "The remaining notes are on the crystal's structure and ground state.", "The gap in r²SCAN is typically 20 to 30% too narrow, by our tests."], "structure": {"cell": {"a": 5.262, "c": 14.206}, "sites": [["Mg", "6a", 0, 0, 0], ["Hf", "6a", 0, 0, 0.2106], ["O", "18b", 0.0345, 0.3618, 0.2739]], "relaxed_in": "r²SCAN", "starting_structure": "a calculated one, made by putting other elements into a structure from the Materials Project or the Crystallography Open Database and relaxing it with the learned potential PET-OMat"}, "values": {"electronic_permittivity": 3.67, "refractive_index": 1.91, "principal_refractive_indices": [1.898, 1.922, 1.922], "birefringence": 0.024, "reflectance_below_the_gap": 0.098, "electronic_polarisability_Å3_per_formula_unit": 6.38, "electronic_permittivity_tensor": [[3.7, 0, 0], [0, 3.7, 0], [0, 0, 3.6]], "born_charges_e": [{"site": "Mg", "mean": 2.08, "tensor": [[2.12, 0.16, 0], [-0.16, 2.12, 0], [0, 0, 2.0]]}, {"site": "Hf", "mean": 5.14, "tensor": [[5.2, 0.58, 0], [-0.58, 5.2, 0], [0, 0, 5.01]]}, {"site": "O", "mean": -2.41, "tensor": [[-1.89, 0.11, 0.13], [0.08, -2.99, -0.96], [0.22, -0.98, -2.34]]}]}, "ground_state": {"method": "r²SCAN", "program": "dft", "energy_above_hull_meV_per_atom": 32, "magnetic_order": "none"}, "run_times": {"this_property": ["HSE06 single point (10 atoms, 25 k-points): 9 s on 16 vCPUs (AMD EPYC).", "HSE06 DFPT permittivity and Born charges with their ground state, 2 runs (10 atoms): 93 s (25 k-points) and 4.4 min (108 k-points) on 16 vCPUs (AMD EPYC).", "Together these used 98 vCPU-minutes."]}}